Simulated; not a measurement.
{"material": "RhSi on H-terminated diamond(110)", "family": "contacts to diamond", "design": {"semiconductor": "diamond", "face": "(110)", "contact": "RhSi", "termination": "H"}, "name": "RhSi on H-terminated diamond(110)", "semiconductor": "diamond", "semiconductor_face": "(110)", "contact": "RhSi", "contact_structure": "FeSi type", "contact_space_group": "P2_13", "spin": "none, so any magnetic order is left out", "terminating_element": "H", "segregated_element": null, "method": "Periodic cells of alternating semiconductor and contact, each with two interfaces and its own orientation of the contact, which takes the strain. The learned potential PET-MAD chose each cell's endings and arrangement. Our DFT code then relaxed all but the semiconductor's middle in r²SCAN (PAW, 480 eV). A barrier joins r²SCAN's Fermi level to the bulk's HSE06 band edges through the electrostatic potential in that middle, with spin–orbit coupling in the valence edge. It and the interface energy are means of the cell's two interfaces. The interface energy is against the bulk semiconductor and the strained contact, whose strain energy is the learned potential's, at the chemical potentials given, which are in the middle of any range that is left free, and against the pure element for any added atoms. That with no reservoir has each cell at the potentials that favour it least, of those that the two crystals allow. A relaxation has settled once its forces are under 0.12 eV/Å and the next step promises under 0.03 eV, or once they are under 0.35 eV/Å and two steps have gained under 0.03 eV.", "check_against_measurements": {"summary": "This method failed its comparison with measurements on such contacts. Against published hole barriers of 38 contacts on bare or terminated diamond, it was 0.62 eV off (root mean square), and 0.31 eV too high on average. The difference between two contacts or terminations was 0.66 eV off, which ties with the 0.67 eV of predicting none. Compounds and interface energies are unchecked. That comparison came before terminated faces were made to keep their order, and a rerun of most of those cases was no better. The calculated gap is 5.30 eV, against a measured 5.47 (as quoted by Baumann and Nemanich, Journal of Applied Physics 83, 2072, 1998). So these values are this method's, and aren't known to be a real contact's.", "properties": {}}, "notes": ["with one cell, the barrier is that of the arrangement found, and another search could give a different one", "every interface is clean and at 0 K; the search lets the outer 3 to 4 Å of each crystal mix, which for a reactive metal can take up most or all of the contact, as that may be only 11 Å thick", "the search is short and can miss the lowest arrangement, and the barriers have no image lowering or band bending", "the k-mesh is shifted to leave out the zone's centre, so states at a band's very edge aren't sampled; a negative barrier means that the Fermi level lies in the band, and its size is rough", "VASP supplied the band edges' small steps from the k-mesh to the true extrema, and the spin–orbit shift", "each face has one terminating atom for each of its outer atoms, and the search favoured arrangements that keep that layer on it under the contact"], "caution": "Some of these results are doubtful; see the notes after them.", "electron_barrier_eV": 4.91, "hole_barrier_eV": 0.39, "hse06_band_gap_eV": 5.3, "interface_energy_J_per_m2": 0.41, "interface_energy_with_no_reservoir_J_per_m2": 0.41, "values_are": "means over the cells", "cells_without_a_result": 0, "barrier_standard_error_eV": 0.14, "barrier_standard_error_is": "from the 0.14 eV by which such a contact's cells usually scatter", "chemical_potentials_against_the_elements_eV": {"C": 0.0, "Rh": -0.81, "Si": -0.81}, "cells": [{"contact_face": "(110)", "contact_strains_percent": [-6.9, -6.9], "area_angstrom2": 26.9, "formula": "C90H12Rh16Si16", "electron_barrier_eV": 4.91, "hole_barrier_eV": 0.39, "interface_energy_J_per_m2": 0.41, "rough_electron_barriers_at_the_semiconductors_upper_and_lower_faces_from_the_field_in_its_middle_eV": [4.83, 4.98], "k_mesh": [6, 4, 1], "largest_force_eV_per_angstrom": 0.311, "relaxation_settled": true, "thickest_mixed_layer_angstrom": 0.0, "contact_atoms": 32, "contact_atoms_over_3.6_angstrom_from_the_semiconductors": 32, "structure_from_the_learned_potential": {"lattice_angstrom": [[2.518, 3.561, 0.0], [-5.035, 3.561, 0.0], [-2.337, 2.526, 39.009]], "species": ["Si", "Rh", "Si", "Rh", "Rh", "Rh", "Si", "Si", "H", "H", "H", "H", "H", "H", "C", "C", "C", "C", "C", "C", "C", "C", "C", "C", "C", "C", "C", "C", "C", "C", "C", "C", "C", "C", "C", "C", "C", "C", "C", "C", "C", "C", "C", "C", "C", "C", "C", "C", "C", "C", "C", "C", "C", "C", "C", "C", "C", "C", "C", "C", "C", "C", "C", "C", "C", "C", "C", "C", "C", "C", "C", "C", "C", "C", "C", "C", "C", "C", "C", "C", "C", "C", "C", "C", "C", "C", "C", "C", "C", "C", "C", "C", "C", "C", "C", "C", "C", "C", "C", "C", "C", "C", "C", "C", "H", "H", "H", "H", "H", "H", "Si", "Rh", "Si", "Rh", "Rh", "Rh", "Si", "Si", "Si", "Si", "Rh", "Rh", "Rh", "Rh", "Si", "Si", "Si", "Si", "Rh", "Rh", "Rh", "Rh", "Si", "Si"], "cartesian_positions_angstrom": [[0.44, 1.995, -15.037], [1.178, 4.143, -14.409], [-1.183, 4.141, -14.278], [-2.864, 2.698, -13.599], [-2.909, 5.425, -13.317], [-0.365, 2.5, -12.607], [-4.58, 3.872, -12.489], [0.395, 4.632, -12.04], [-3.784, 5.025, -9.066], [-2.518, 6.552, -9.068], [-2.52, 2.99, -9.072], [-0.004, 3.006, -9.067], [-1.257, 5.018, -9.07], [-1.248, 1.477, -9.058], [-2.521, 3.579, -8.151], [-3.778, 4.435, -8.147], [0.002, 0.021, -8.15], [0.002, 3.583, -8.14], [-1.261, 4.428, -8.152], [1.263, 4.438, -8.145], [-2.526, 2.666, -6.92], [-1.262, 5.337, -6.921], [-2.514, 6.227, -6.924], [-1.261, 1.79, -6.917], [-0.0, 2.671, -6.91], [-3.776, 5.349, -6.918], [-1.265, 4.446, -5.659], [-2.518, 7.117, -5.662], [1.261, 4.449, -5.665], [-2.524, 3.558, -5.662], [0.002, 3.566, -5.651], [-3.778, 4.452, -5.663], [-1.262, 1.774, -4.408], [-2.516, 2.672, -4.404], [-1.258, 5.341, -4.401], [-0.002, 2.665, -4.401], [-2.517, 6.231, -4.401], [1.261, 1.779, -4.403], [-2.518, 3.561, -3.147], [-1.259, 4.451, -3.147], [-2.518, 7.121, -3.147], [-3.777, 4.451, -3.147], [0.0, 3.561, -3.147], [-1.259, 0.89, -3.147], [-1.259, 5.341, -1.888], [-2.518, 2.67, -1.888], [-3.777, 5.341, -1.888], [-2.518, 6.231, -1.888], [-1.259, 1.78, -1.888], [0.0, 2.67, -1.888], [-2.518, 3.561, -0.629], [-1.259, 4.451, -0.629], [-2.518, 7.121, -0.629], [-3.777, 4.451, -0.629], [0.0, 3.561, -0.629], [1.259, 4.451, -0.629], [-1.259, 5.341, 0.629], [-2.518, 2.67, 0.629], [-3.777, 5.341, 0.629], [-2.518, 6.231, 0.629], [-1.259, 1.78, 0.629], [0.0, 2.67, 0.629], [-2.518, 3.561, 1.888], [-1.259, 4.451, 1.888], [-2.518, 7.121, 1.888], [-3.777, 4.451, 1.888], [0.0, 3.561, 1.888], [1.259, 4.451, 1.888], [-1.259, 5.341, 3.147], [-2.518, 2.67, 3.147], [-3.777, 5.341, 3.147], [-2.518, 6.231, 3.147], [-1.259, 1.78, 3.147], [0.0, 2.67, 3.147], [-0.002, 3.559, 4.403], [0.001, 0.002, 4.401], [-3.774, 4.452, 4.405], [-2.517, 3.558, 4.404], [1.257, 4.45, 4.401], [-1.26, 4.451, 4.402], [1.254, 1.782, 5.663], [-2.516, 6.225, 5.656], [-2.521, 2.668, 5.66], [-0.003, 2.674, 5.665], [-1.261, 1.778, 5.664], [-1.256, 5.335, 5.664], [0.0, -0.002, 6.916], [-3.776, 4.452, 6.922], [-1.261, 0.886, 6.923], [-1.263, 4.45, 6.927], [-2.52, 3.556, 6.92], [-0.004, 3.56, 6.927], [-2.516, 6.227, 8.175], [-1.259, 5.342, 8.185], [-2.52, 2.669, 8.184], [-1.263, 1.786, 8.174], [-0.001, 2.662, 8.182], [1.26, 1.782, 8.185], [-1.262, 4.428, 9.41], [-2.521, 3.574, 9.418], [-3.776, 4.431, 9.414], [-0.0, 0.019, 9.402], [0.002, 3.58, 9.407], [1.259, 4.434, 9.403], [-1.268, 5.024, 10.325], [-2.518, 2.983, 10.337], [-1.262, 1.457, 10.326], [-2.51, 6.548, 10.32], [0.002, 2.984, 10.323], [-3.78, 5.016, 10.338], [1.732, 3.248, 13.23], [-3.798, 4.509, 13.34], [-1.474, 3.972, 13.301], [-2.014, 1.679, 13.498], [-1.936, 5.735, 15.038], [0.069, 3.002, 15.166], [-3.83, 4.418, 15.653], [-1.862, 1.726, 15.844], [-1.396, 4.098, 16.861], [-3.288, 6.591, 17.034], [-3.373, 2.878, 17.453], [-0.03, 1.615, 17.648], [0.076, 4.185, 18.774], [-2.63, 4.993, 19.22], [-1.71, 2.764, 19.39], [-4.501, 3.671, 19.742], [0.702, 2.619, 20.446], [-0.913, 4.846, 20.969], [-1.063, 1.252, 21.178], [-2.584, 3.396, 21.726], [-2.618, 6.079, 22.134], [-0.106, 3.251, 22.922], [-4.342, 4.606, 22.923], [-1.876, 1.841, 23.58]]}, "structure_relaxed_in_r2scan": {"lattice_angstrom": [[2.518, 3.561, 0.0], [-5.035, 3.561, 0.0], [-2.396, 2.588, 39.103]], "species": ["Si", "Rh", "Si", "Rh", "Rh", "Rh", "Si", "Si", "H", "H", "H", "H", "H", "H", "C", "C", "C", "C", "C", "C", "C", "C", "C", "C", "C", "C", "C", "C", "C", "C", "C", "C", "C", "C", "C", "C", "C", "C", "C", "C", "C", "C", "C", "C", "C", "C", "C", "C", "C", "C", "C", "C", "C", "C", "C", "C", "C", "C", "C", "C", "C", "C", "C", "C", "C", "C", "C", "C", "C", "C", "C", "C", "C", "C", "C", "C", "C", "C", "C", "C", "C", "C", "C", "C", "C", "C", "C", "C", "C", "C", "C", "C", "C", "C", "C", "C", "C", "C", "C", "C", "C", "C", "C", "C", "H", "H", "H", "H", "H", "H", "Si", "Rh", "Si", "Rh", "Rh", "Rh", "Si", "Si", "Si", "Si", "Rh", "Rh", "Rh", "Rh", "Si", "Si", "Si", "Si", "Rh", "Rh", "Rh", "Rh", "Si", "Si"], "cartesian_positions_angstrom": [[0.425, 1.968, -14.888], [1.153, 4.163, -14.187], [-1.212, 4.135, -14.19], [-2.885, 2.723, -13.455], [-2.91, 5.453, -13.22], [-0.378, 2.534, -12.452], [-4.583, 3.9, -12.323], [0.397, 4.66, -11.863], [-3.782, 5.024, -9.071], [-2.526, 6.548, -9.073], [-2.513, 2.99, -9.07], [-0.001, 2.988, -9.073], [-1.254, 5.023, -9.079], [-1.257, 1.472, -9.071], [-2.516, 3.581, -8.152], [-3.778, 4.43, -8.154], [-0.004, 0.02, -8.156], [0.001, 3.577, -8.155], [-1.256, 4.432, -8.16], [1.257, 4.436, -8.157], [-2.522, 2.663, -6.925], [-1.261, 5.338, -6.926], [-2.514, 6.229, -6.925], [-1.261, 1.783, -6.924], [0.001, 2.662, -6.927], [-3.772, 5.345, -6.925], [-1.257, 4.452, -5.659], [-2.52, 7.123, -5.664], [1.256, 4.452, -5.662], [-2.516, 3.562, -5.668], [0.0, 3.559, -5.668], [-3.776, 4.45, -5.666], [-1.258, 1.782, -4.404], [-2.517, 2.673, -4.408], [-1.26, 5.345, -4.403], [0.0, 2.672, -4.407], [-2.52, 6.232, -4.406], [1.258, 1.78, -4.406], [-2.518, 3.561, -3.147], [-1.259, 4.451, -3.147], [-2.518, 7.121, -3.147], [-3.777, 4.451, -3.147], [0.0, 3.561, -3.147], [-1.259, 0.89, -3.147], [-1.259, 5.341, -1.888], [-2.518, 2.67, -1.888], [-3.777, 5.341, -1.888], [-2.518, 6.231, -1.888], [-1.259, 1.78, -1.888], [0.0, 2.67, -1.888], [-2.518, 3.561, -0.629], [-1.259, 4.451, -0.629], [-2.518, 7.121, -0.629], [-3.777, 4.451, -0.629], [0.0, 3.561, -0.629], [1.259, 4.451, -0.629], [-1.259, 5.341, 0.629], [-2.518, 2.67, 0.629], [-3.777, 5.341, 0.629], [-2.518, 6.231, 0.629], [-1.259, 1.78, 0.629], [0.0, 2.67, 0.629], [-2.518, 3.561, 1.888], [-1.259, 4.451, 1.888], [-2.518, 7.121, 1.888], [-3.777, 4.451, 1.888], [0.0, 3.561, 1.888], [1.259, 4.451, 1.888], [-1.259, 5.341, 3.147], [-2.518, 2.67, 3.147], [-3.777, 5.341, 3.147], [-2.518, 6.231, 3.147], [-1.259, 1.78, 3.147], [0.0, 2.67, 3.147], [-0.001, 3.56, 4.405], [-0.001, -0.002, 4.406], [-3.778, 4.449, 4.405], [-2.519, 3.56, 4.406], [1.259, 4.45, 4.405], [-1.26, 4.449, 4.404], [1.257, 1.779, 5.664], [-2.519, 6.228, 5.665], [-2.519, 2.669, 5.664], [-0.002, 2.668, 5.663], [-1.26, 1.779, 5.664], [-1.26, 5.34, 5.663], [-0.002, -0.0, 6.922], [-3.778, 4.45, 6.924], [-1.261, 0.89, 6.924], [-1.26, 4.45, 6.922], [-2.519, 3.56, 6.921], [-0.002, 3.559, 6.921], [-2.52, 6.227, 8.183], [-1.262, 5.344, 8.182], [-2.52, 2.666, 8.181], [-1.26, 1.784, 8.185], [-0.002, 2.668, 8.183], [1.256, 1.784, 8.185], [-1.262, 4.432, 9.411], [-2.519, 3.576, 9.412], [-3.778, 4.429, 9.413], [-0.003, 0.018, 9.413], [-0.004, 3.577, 9.415], [1.255, 4.429, 9.413], [-1.262, 5.025, 10.329], [-2.518, 2.984, 10.328], [-1.265, 1.456, 10.336], [-2.518, 6.546, 10.33], [-0.004, 2.983, 10.331], [-3.779, 5.016, 10.337], [1.897, 3.238, 13.325], [-3.675, 4.515, 13.353], [-1.387, 3.91, 13.217], [-1.925, 1.625, 13.346], [-1.717, 5.594, 15.037], [0.071, 3.02, 15.034], [-3.716, 4.364, 15.645], [-1.842, 1.694, 15.7], [-1.27, 3.999, 16.992], [-3.208, 6.57, 16.938], [-3.318, 2.821, 17.472], [-0.106, 1.703, 17.423], [0.27, 4.117, 18.916], [-2.718, 5.027, 19.164], [-1.666, 2.816, 19.459], [-4.747, 3.818, 19.52], [0.788, 2.569, 20.737], [-1.032, 5.024, 20.955], [-1.147, 1.289, 21.337], [-2.654, 3.537, 21.679], [-2.652, 6.154, 22.549], [-0.231, 3.299, 23.077], [-4.38, 4.674, 23.14], [-2.043, 1.942, 23.688]]}}], "notes_on_the_results": {"notes": ["at hole barriers under 0.59 eV the Fermi level is inside r²SCAN's own valence band, whose holes may hold the barrier up"]}, "run_times": ["structure search with the learned potential PET-MAD (134 atoms): 1,019 s on 16 vCPUs (AMD EPYC).", "r²SCAN relaxation in our DFT code (134 atoms): 262 s on 16 vCPUs (Intel Xeon).", "r²SCAN single point in our DFT code (134 atoms): 483 s on 16 vCPUs (Intel Xeon)."]}